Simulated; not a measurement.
{"formula": "Zr4MnRu3", "space_group": "P4/mmm", "property": "magnetic ground state among collinear orders", "method": {"name": "r²SCAN", "program": "dft", "known_error": "On metals of V to Ni other than oxides and halides in our tests, it told rightly whether a magnet has a net moment or is an antiferromagnet in 82 of 96, made strong magnets' net moments 14% too large on average, and gave moments to 13 of 22 that have no magnetic order. Its competing phases and elements may have used any of our builds. Put on one zero, their energies agreed within 0.13 meV per atom in nine of ten, but about one magnetic run in fifty ended in another state."}, "notes": ["The moments are spins alone, and a site's is that within a sphere whose radius is about 0.4 of its atom's shortest bond.", "A label such as Zr1 counts that element's sites, in the structure's order.", "The polarisation is averaged over about 0.1 eV.", "Moments that are too large can reverse the polarisation's sign, as they do in iron.", "In our tests r²SCAN made most magnetic metals' net moments too large, a few by over half. A weak moment can be several times too large, and even a large one may not be real."], "caution": "Some of these results are doubtful; see the notes after them.", "values": {"magnetic_order": "ferromagnetic", "kind_of_order_is_decided_in_this_method": true, "net_moment_μB_per_formula_unit": 2.05, "magnetisation_T": 0.17, "site_moments_μB": {"Zr1": -0.37, "Mn": 3.36, "Ru1": 0.07, "Ru2": 0.04}, "spin_polarisation_at_fermi_level_percent": 1, "list_of_orders": [{"order": "parallel spins", "energy_meV_per_magnetic_atom": 0}, {"order": "spins opposed in none of the Mn–Mn pairs at 3.25 Å, none at 4.59 Å and half at 13.35 Å", "energy_meV_per_magnetic_atom": 14.2}, {"order": "spins opposed in none of the Mn–Mn pairs at 3.25 Å, none at 4.59 Å and all at 13.35 Å", "energy_meV_per_magnetic_atom": 32}, {"order": "spins opposed in half of the Mn–Mn pairs at 3.25 Å, all at 4.59 Å and none at 13.35 Å", "energy_meV_per_magnetic_atom": 224}, {"order": "spins opposed in all of the Mn–Mn pairs at 3.25 Å, none at 4.59 Å and none at 13.35 Å", "energy_meV_per_magnetic_atom": 377}]}, "structure": {"cell": {"a": 3.246, "c": 13.353}, "sites": [["Zr", "2g", 0, 0, 0.1319], ["Zr", "2g", 0, 0, 0.377], ["Mn", "1c", 0.5, 0.5, 0], ["Ru", "1d", 0.5, 0.5, 0.5], ["Ru", "2h", 0.5, 0.5, 0.2558]], "relaxed_in": "r²SCAN", "starting_structure": "a calculated one from the Alexandria database"}, "ground_state": {"method": "r²SCAN", "program": "dft", "energy_above_hull_meV_per_atom": 38}, "notes_on_the_results": {"notes": ["By their coarse meshes of k-points, the list's energies can be several meV off.", "The opposed moments on Zr are too small to count in the order's name, and over 0.5 μB they would make it ferrimagnetic.", "This is the lowest state found from nine collinear starts. The list's distances and energies, per Mn, are from rougher runs with fewer k-points, on the structure relaxed from parallel spins. With the two compared states relaxed and with the full k-points, the best other state of short period (spins opposed in none of the pairs at 3.25 Å, none at 4.59 Å and all at 13.35 Å) lies 16.9 meV per Mn higher. An order that turns over less often, as with two layers up and two down, or unevenly, as with one spin in four, lies closer to parallel spins, at +13.1 meV per Mn with the full k-points, but isn't counted as the best other state. The list leaves out further states, from +241 up."]}}